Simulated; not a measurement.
{"formula": "Li3ScNp2Se6", "space_group": "C2/m", "property": "band gap", "method": {"name": "HSE06, without phonons or spin–orbit coupling", "program": "dft", "known_error": "We have no test on such magnets, and in our tests on four magnetic dioxides of actinides HSE06 missed the measured gap by 0.3 eV on average."}, "notes": ["The least direct gap is taken within one spin.", "HSE06 with spin–orbit coupling isn't set up here for magnets.", "Spin–orbit coupling, which is left out, splits a partly filled f shell, and may change this gap markedly.", "Coordinates of k are in the reciprocal axes of the conventional cell.", "The remaining notes are on the crystal's structure and ground state.", "A partly filled 5f shell has several states in r²SCAN, and a calculation can end in one that is up to 0.1 eV per atom above the lowest, with another gap and another ranking of the magnetic orders.", "The ground state's moments on neptunium are the spins alone, without the orbital moments that spin–orbit coupling brings. The real moments on neptunium, and their order, may be quite different, or they may vanish.", "r²SCAN puts the filled 5f levels of neptunium too high and the empty ones too low, so the real gap may be much wider than r²SCAN's.", "The ground state's two gaps alone don't show whether spin–orbit coupling has inverted the bands.", "r²SCAN can choose the wrong magnetic order, or give one to a crystal that really has none."], "caution": "The crystal's structure or ground state is in some doubt; see the notes after the results.", "structure": {"cell": {"a": 7.066, "b": 12.299, "c": 6.875, "beta": 109.73}, "sites": [["Li", "2a", 0, 0, 0], ["Li", "4g", 0, 0.343, 0], ["Sc", "2d", 0, 0.5, 0.5], ["Np", "4h", 0, 0.1668, 0.5], ["Se", "4i", 0.2664, 0, 0.7484], ["Se", "8j", 0.2398, 0.3431, 0.7522]], "relaxed_in": "r²SCAN", "starting_structure": "a calculated one from the Alexandria database"}, "values": {"band_gap_eV": 1.21, "gap_type": "indirect", "valence_top_at": "Γ", "conduction_bottom_at": "zone-boundary point k = (0, 1, 0)", "least_direct_gap_eV": 1.66, "least_direct_gap_at": "zone-boundary point k = (0, 1, 0)", "band_gap_with_spin_orbit_eV": null}, "ground_state": {"method": "r²SCAN", "program": "dft", "energy_above_hull_meV_per_atom": 20, "band_gap_eV": 0.49, "band_gap_with_spin_orbit_eV": 0.28, "magnetic_order": "ferromagnetic", "kind_of_order_is_decided_in_this_method": false}, "notes_on_the_results": {"notes": ["Both edges belong to the majority spin.", "The remaining notes are on the crystal's structure and ground state.", "The magnetic order is undecided, since the lowest states are too close to rank with confidence.", "The gap depends on the order: in r²SCAN and on the same k-points, another state, with opposed spins and no net moment, has a gap that is 0.22 eV wider."]}, "run_times": {"this_property": ["HSE06 single point with band energies, 2 runs (12 atoms, 3×3×3 k-mesh, bands at 9 k-points, spin-polarised): 8.3 to 24 min each on 16 vCPUs (Intel Xeon).", "PBEsol+U single point, 3 runs (12 atoms, 12 k-points, spin-polarised): 20 s to 2.5 min each on 4 vCPUs (Intel Xeon), summing to 3.9 min.", "PBEsol+U search for the lowest filling of the orbitals (12 atoms, 12 k-points, spin-polarised, light settings): 3.0 min on 4 vCPUs (Intel Xeon).", "Together these used 9.1 vCPU-hours."]}}